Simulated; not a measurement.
{"formula": "BaCeI2Br2", "space_group": "C2/c", "property": "magnetic ground state among collinear orders", "method": {"name": "r²SCAN+U (U = 1 eV on Ce)", "program": "dft", "known_error": "On oxides and halides of Ce and uranium we have tested it on only two measured magnets, which are too few to give its error."}, "notes": ["The moments are spins alone, and a site's is that within a sphere whose radius is about 0.4 of its atom's shortest bond.", "The values with spin–orbit coupling rest on a further run, with no atom moved and the spins started along c. All the others leave it out. A small change in Ce's spin doesn't show that the coupling matters little.", "In our tests on UO₂, CeO₂ and CeF₃, the gap in r²SCAN+U was about 1 to 3 eV too narrow (against the measured gaps in Chen and Kaltsoyannis, J. Phys. Chem. C 126, 11426, 2022; Lukens et al., Chemical Science, 2023; and Itoh et al., Journal of Luminescence, 2009)."], "caution": "Some of these results are doubtful; see the notes after them.", "values": {"magnetic_order": "antiferromagnetic", "kind_of_order_is_decided_in_this_method": true, "net_moment_μB_per_formula_unit": 0.0, "site_moments_μB": {"Ce": [1.36, -1.36]}, "with_spin_orbit": {"sizes_of_spin_moments_μB": {"Ce": 1.34}}, "without_it_on_the_same_k_points": {"sizes_of_spin_moments_μB": {"Ce": 1.36}}, "list_of_orders": [{"order": "the ground state's order (spins opposed in half of the Ce–Ce pairs at 3.64 Å, none at 8.57 Å and none at 8.62 Å)", "energy_meV_per_magnetic_atom": -5.4}, {"order": "spins opposed in half of the Ce–Ce pairs at 3.64 Å, all at 8.57 Å and half at 8.62 Å", "energy_meV_per_magnetic_atom": -4.8}, {"order": "spins opposed in half of the Ce–Ce pairs at 3.64 Å, none at 8.57 Å and all at 8.62 Å", "energy_meV_per_magnetic_atom": -4.3}, {"order": "spins opposed in none of the Ce–Ce pairs at 3.64 Å, all at 8.57 Å and half at 8.62 Å", "energy_meV_per_magnetic_atom": -0.1}, {"order": "parallel spins", "energy_meV_per_magnetic_atom": 0}, {"order": "spins opposed in all of the Ce–Ce pairs at 3.64 Å, none at 8.57 Å and none at 8.62 Å", "energy_meV_per_magnetic_atom": 25}]}, "structure": {"cell": {"a": 10.246, "b": 14.973, "c": 7.297, "beta": 124.58}, "sites": [["Ba", "4e", 0, 0.1259, 0.25], ["Ce", "4e", 0, 0.5002, 0.25], ["I", "8f", 0.1169, 0.3211, 0.5955], ["Br", "8f", 0.2064, 0.0535, 0.7673]], "relaxed_in": "r²SCAN+U (U = 1 eV on Ce)", "starting_structure": "a calculated one, made by putting other elements into a structure from the Materials Project or the Crystallography Open Database and relaxing it with the learned potential PET-OMat"}, "ground_state": {"method": "r²SCAN+U", "program": "dft", "energy_above_hull_meV_per_atom": 2}, "notes_on_the_results": {"notes": ["By their coarse meshes of k-points, the list's energies can be several meV off.", "One compound that might be among its lowest competing phases, Ba₉Ce₆Br₃₄ (structure by analogy, space group I4/m, with 49 atoms in its primitive cell), went uncalculated, so the energy above the hull may be too low.", "Spins are opposed in half of the Ce–Ce pairs at 3.65 Å. The spins form (1 1 −1) layers 3.2 Å apart, two up and two down.", "This is the lowest state found from ten collinear starts. The list's distances and energies, per Ce, are from rougher runs with fewer k-points, on the structure relaxed from parallel spins. With the two compared states relaxed and with the full k-points, this state lies 6.1 meV per Ce below parallel spins. The list leaves out further states, from 0.0 up.", "The electrons with a U may settle in several states, and this is the lowest that a search found in this cell. The orbitals with a U have less symmetry than the starting structure, and the atoms were free to follow. The moment on Ce is the spin alone, without the orbital moment, which opposes the spin and is usually larger. A run that starts from free atoms' orbitals, with high parallel spins, ends instead in another metallic state. That lies 3 meV per atom above the lowest state that a search of the orbitals finds, with both on a starting guess that a learned potential had relaxed and DFT hadn't.", "The ground state's band edges weren't searched for again with spin–orbit coupling, so its gap with that may be too wide."]}}